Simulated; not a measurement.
{"conductor": "MoSi2 (C11b)", "boundary": "(114)[1-10] symmetric tilt boundary", "disorientation_deg": 82, "series": ["The resistance of grain boundaries in MoSi2 (C11b): symmetric tilt about [1-10]", "The resistance of grain boundaries in MoSi2 (C11b): twins by 180° about the boundary's normal", "The resistance of the (114)[1-10] symmetric tilt boundary in C11b conductors"], "method": "Landauer transmission at zero bias between two semi-infinite perfect crystals, from plane-wave PAW DFT in our DFT code, in r²SCAN, PBEsol and LAK (the meta-GGA of Lebeda, Aschebrock and Kümmel), all on one structure. The junction's potential comes from a slab of 138 atoms, with about 25 Å or more of each crystal, k-points that span 38 Å or more, a Gaussian smearing of 0.1 eV and no search for lower electronic states. The program then solved that slab again with Fermi–Dirac occupations at 300 K, on k-points that it chose for an error of 1% in the resistance (162 inequivalent ones in r²SCAN, where the table of runs counts the first run's). Each crystal's potential comes from a bulk run of its own. The plane waves fade out smoothly around 450 eV in r²SCAN, 300 eV in PBEsol and 570 eV in LAK. The conductance per area, G, is averaged over the electrons' energies at 300 K, with the atoms at rest, and is summed over 1,122 inequivalent k-points in r²SCAN, which the program refined. With G₁ and G₂ the perfect crystals' ballistic conductances, the specific resistance is 1/G − (1/G₁ + 1/G₂)/2, a formula that takes the arriving electrons' directions to be randomised. 1 fΩ m² is 10⁻¹⁵ Ω m².", "structure_found_by": "The clean boundary is flat, ordered and at 0 K. 1,201 trials on interatomic potentials, ranked by the learned potential PET-MAD, proposed its forms, at the crystal's own composition. r²SCAN relaxed the best in a periodic bicrystal, whose boundaries are about 12 Å apart, and this is the lowest that ended soundly, or the simplest that ties with it. It was then set between two perfect crystals at r²SCAN's lattice, which were held at the offset of that bicrystal's grains, and r²SCAN relaxed the 18 Å between them again, in a slab with about 7 Å or more of each.", "tests": "On 15 ordered grain boundaries in 11 conductors, 25 Å of each crystal in the slab changed the resistance by at most 0.5%. Relaxing a region about 10 Å thicker around each of those boundaries changed its resistance by at most 2%. As a second code, SIESTA with TBtrans repeated 200 of our smaller ordered boundaries in PBEsol, on the same structures and by the same formula. Of those, 95 had a guest, and 183 were drawn at random. It gave no result on 2 more. Our DFT code's whole resistance differed from SIESTA's by a median 1.3%, and by at most 20%.", "lab_check": "We found no usable measurement of the resistance of a boundary or fault in such a compound. On elemental metals' clean boundaries this method missed its lab check, as in earlier studies, since real polycrystals resisted up to several times as much.", "doubts": ["Some of these results are doubtful; see the notes after them."], "results": {"r²SCAN": {"specific_resistance_fOhm_m2": 6.87, "conductance_per_fOhm_m2": 0.07033, "perfect_crystal's_ballistic_conductance_per_fOhm_m2": 0.136, "percent_of_channels_reflected": 48.3, "program's_estimate_of_the_k_sum's_error_in_the_conductance_percent": 0.7}, "PBEsol": {"specific_resistance_fOhm_m2": 6.14, "conductance_per_fOhm_m2": 0.0791, "perfect_crystal's_ballistic_conductance_per_fOhm_m2": 0.154, "percent_of_channels_reflected": 48.5, "program's_estimate_of_the_k_sum's_error_in_the_conductance_percent": 0.7}, "LAK": {"specific_resistance_fOhm_m2": 7.93, "conductance_per_fOhm_m2": 0.06154, "perfect_crystal's_ballistic_conductance_per_fOhm_m2": 0.12, "percent_of_channels_reflected": 48.8, "program's_estimate_of_the_k_sum's_error_in_the_conductance_percent": 0.6}}, "range_across_methods_as_percent_of_their_mean": 25.7, "resistivity_that_one_such_boundary_across_a_line_every_10_nm_would_add_uOhm_cm": {"r²SCAN": 68.7, "PBEsol": 61.4, "LAK": 79.3}, "copper_calculated_likewise": {"boundary": "Σ5 (210)[001] symmetric tilt boundary", "specific_resistance_fOhm_m2": {"r²SCAN": 0.142, "PBEsol": 0.14, "LAK": 0.146}, "this_boundary's_over_that": {"r²SCAN": 48, "PBEsol": 44, "LAK": 54}}, "the_boundary": {"about": "In r²SCAN, for the clean boundary in the periodic bicrystal. A bond joins unlike atoms within 3.28 Å. An atom is disturbed if its neighbours lie, as a root mean square, over a tenth of the shortest bond from their places in either grain.", "lattice_constants_A": [3.202, 3.202, 7.818], "energy_J_m2": 1.927, "excess_volume_A3_per_A2": 0.18, "repeat's_area_A2": 27.1, "the_boundary's_plane_is": "no mirror or glide plane", "disturbed_atoms_per_nm2": 36.9, "net_bonds_missing_per_nm2": 11.1, "shortest_distances_A": {"bicrystal": {"Mo–Mo": 3.12, "Mo–Si": 2.46, "Si–Si": 2.28}, "bulk": {"Mo–Mo": 3.2, "Mo–Si": 2.6, "Si–Si": 2.58}}}, "its_electrons": {"method": "r²SCAN", "percent_reflected_at_0.15_eV_below_the_Fermi_level_at_it_and_0.15_eV_above": [36, 48, 65], "least_and_most_Bader_charge_e": {"between_the_crystals": {"Mo": [0.16, 0.26], "Si": [-0.14, -0.04]}, "in_the_lower_crystal": {"Mo": 0.16, "Si": -0.08}}}, "structure": {"repeat_in_the_plane_A": [[4.528, 0.0, 0.0], [-2.264, 5.9819, 0.0]], "lower_crystal": {"fills_the_heights_below_A": 3.27, "vectors_A": [[-4.528, 0.0, 0.0], [-2.264, -5.9819, 0.0], [2.264, 1.7137, 1.4795]], "atoms_A": [["Mo", 2.473, 6.764, 2.043], ["Si", 2.473, 5.051, 4.027], ["Si", 2.473, 3.368, 5.976]]}, "atoms_between_A": [["Mo", 2.474, 2.492, 3.528], ["Si", 2.474, 5.044, 4.023], ["Si", 0.21, 1.643, 4.498], ["Mo", 0.21, 4.2, 5.008], ["Si", 2.475, 0.771, 5.506], ["Si", 2.474, 3.353, 5.981], ["Mo", -2.052, 5.913, 6.475], ["Si", 0.213, 2.5, 7.006], ["Si", 0.213, 5.069, 7.471], ["Mo", 2.474, 1.63, 7.974], ["Si", 2.475, 4.221, 8.474], ["Si", 0.217, 0.769, 8.908], ["Mo", 0.202, 3.337, 9.421], ["Si", 0.213, 5.85, 10.022], ["Si", 2.509, 2.526, 10.333], ["Mo", 2.505, 5.107, 10.912], ["Si", -0.003, 1.547, 11.288], ["Si", 1.448, 3.34, 12.249], ["Mo", 2.206, 0.944, 12.515], ["Si", -0.397, 4.456, 12.999], ["Si", -0.189, 1.724, 13.666], ["Mo", 2.017, 5.199, 14.084], ["Si", 2.089, 2.631, 14.574], ["Si", 2.045, 0.044, 15.026], ["Mo", -0.205, 3.47, 15.533], ["Si", -0.211, 0.898, 16.07], ["Si", 2.059, 4.327, 16.505], ["Mo", 2.049, 1.765, 17.012], ["Si", -0.209, 5.189, 17.525], ["Si", -0.212, 2.616, 17.989], ["Mo", 4.317, 0.053, 18.501], ["Si", 2.054, 3.479, 19.005], ["Si", 2.055, 0.897, 19.477], ["Mo", -0.21, 4.323, 19.972], ["Si", -0.209, 1.768, 20.486], ["Si", 2.055, 5.167, 20.958]], "upper_crystal": {"fills_the_heights_above_A": 21.205, "vectors_A": [[4.528, 0.0, 0.0], [2.264, 5.9819, 0.0], [-2.264, -1.7137, 1.4795]], "atoms_A": [["Mo", -0.209, -0.782, 14.06], ["Si", -0.209, 0.931, 16.044], ["Si", -0.209, 2.614, 17.993]]}}, "notes_on_the_results": {"doubts": ["In r²SCAN: the program didn't reach its target for the k-points.", "In r²SCAN, PBEsol and LAK: a crystal has few channels. ", "In the transmission's longer slab r²SCAN leaves a force of 0.18 eV/Å on a relaxed atom."]}, "run_times": ["r²SCAN relaxation between two leads, in our DFT code (64 atoms): 15 s on one H200.", "r²SCAN transmission in our DFT code (138 atoms): 213 s on one H200.", "PBEsol transmission in our DFT code (138 atoms): 483 s on one H200.", "LAK transmission in our DFT code (138 atoms): 3,081 s on one H200."]}